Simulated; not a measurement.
{"formula": "V2MnRu3", "space_group": "P4/mmm", "property": "magnetic ground state among collinear orders", "method": {"name": "r²SCAN", "program": "dft", "known_error": "On metals of V to Ni other than oxides and halides in our tests, it told rightly whether a magnet has a net moment or is an antiferromagnet in 82 of 96, made strong magnets' net moments 14% too large on average, and gave moments to 13 of 22 that have no magnetic order. Its competing phases and elements may have used any of our builds. Put on one zero, their energies agreed within 0.13 meV per atom in nine of ten, but about one magnetic run in fifty ended in another state."}, "notes": ["The moments are spins alone, and a site's is that within a sphere whose radius is about 0.4 of its atom's shortest bond.", "Plain r²SCAN's moments in the antiferromagnetic metals that we tested were about right where the measured ones are large, but 1 to 2 μB too high where those are about 2 μB or less. Plain r²SCAN also gives moments, small or large, to many metals that have no magnetic order."], "caution": "Some of these results are doubtful; see the notes after them.", "values": {"magnetic_order": "antiferromagnetic", "kind_of_order_is_decided_in_this_method": true, "net_moment_μB_per_formula_unit": 0.0, "site_moments_μB": {"V": [0.19, -0.19], "Mn": [3.95, -3.95]}, "list_of_orders": [{"order": "spins opposed in none of the Mn–Mn pairs at 3.00 Å, none at 4.25 Å and all at 9.03 Å", "energy_meV_per_magnetic_atom": -10.1}, {"order": "the ground state's order (spins opposed in all of the Mn–Mn pairs at 3.00 Å, none at 4.25 Å and all at 9.03 Å)", "energy_meV_per_magnetic_atom": -4.7}, {"order": "parallel spins", "energy_meV_per_magnetic_atom": 0}, {"order": "spins opposed in all of the Mn–Mn pairs at 3.00 Å, none at 4.25 Å and none at 9.03 Å", "energy_meV_per_magnetic_atom": 3.8}]}, "structure": {"cell": {"a": 2.994, "c": 9.12}, "sites": [["V", "2g", 0, 0, 0.3293], ["Mn", "1a", 0, 0, 0], ["Ru", "1d", 0.5, 0.5, 0.5], ["Ru", "2h", 0.5, 0.5, 0.1847]], "relaxed_in": "r²SCAN", "starting_structure": "a calculated one from the Open Quantum Materials Database"}, "ground_state": {"method": "r²SCAN", "program": "dft", "energy_above_hull_meV_per_atom": 0}, "notes_on_the_results": {"notes": ["By their coarse meshes of k-points, the list's energies can be several meV off.", "Spins are opposed in all of the Mn–Mn pairs at 2.99 Å and in none at 4.23 Å. The spins form alternating (111) layers, 2.1 Å apart.", "This is the lowest state found from seven collinear starts. The list's distances and energies, per Mn, are from rougher runs with fewer k-points, on the structure relaxed from parallel spins. With the two compared states relaxed and with the full k-points, this state lies 26 meV per Mn below parallel spins. The order that is lowest in the list has no final run to set against this one, so the pattern of the opposed spins is in doubt. The list leaves out further states, from +56 up.", "This order ends lower than in the list, after a relaxation that shifts atoms by up to 0.05 Å."]}}